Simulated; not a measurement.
{"formula": "Sr4LaMn5O13", "space_group": "Pm", "property": "magnetic ground state among collinear orders", "method": {"name": "r²SCAN+U (U = 1.7 eV on Mn)", "program": "dft", "known_error": "On oxides and halides with a U in our tests, it told rightly whether a magnet has a net moment or is an antiferromagnet in 158 of 184, missed measured ordered moments by 0.3 μB on average, and gave an order to 10 of 11 that really have none. Its competing phases and elements may have used any of our builds. Put on one zero, their energies agreed within 0.13 meV per atom in nine of ten, but about one magnetic run in fifty ended in another state."}, "notes": ["The moments are spins alone, and a site's is that within a sphere whose radius is about 0.4 of its atom's shortest bond.", "A label such as Mn1 counts that element's sites, in the structure's order.", "In our tests on oxides, the gap in r²SCAN with a U missed measured ones by 0.5 eV on average, and was about as often too wide as too narrow."], "caution": "Some of these results are doubtful; see the notes after them.", "values": {"magnetic_order": "antiferromagnetic", "kind_of_order_is_decided_in_this_method": true, "net_moment_μB_per_formula_unit": 0.0, "site_moments_μB": {"Mn1": [3.2, -3.2], "Mn2": [3.21, -3.21], "Mn3": [3.24, -3.24], "Mn4": [3.18, -3.18], "Mn5": [3.2, -3.2], "O6": [0.05, -0.05], "O7": [0.05, -0.05], "O8": [0.08, -0.08], "O9": [0.07, -0.07], "O10": [0.06, -0.06], "O11": [0.03, -0.03]}, "list_of_orders": [{"order": "the ground state's order (spins opposed in all of the Mn2–Mn3 pairs at 3.70 Å, all of the Mn1–Mn4 pairs at 3.80 Å, all of the Mn1–Mn1 pairs at 3.83 Å, all of the Mn2–Mn2 pairs at 3.83 Å, all of the Mn3–Mn3 pairs at 3.83 Å and none of the Mn3–Mn4 pairs at 3.92 Å)", "energy_meV_per_magnetic_atom": -14.7}, {"order": "spins opposed in none of the Mn2–Mn3 pairs at 3.70 Å, none of the Mn1–Mn4 pairs at 3.80 Å, all of the Mn1–Mn1 pairs at 3.83 Å, all of the Mn2–Mn2 pairs at 3.83 Å, all of the Mn3–Mn3 pairs at 3.83 Å and none of the Mn3–Mn4 pairs at 3.92 Å", "energy_meV_per_magnetic_atom": -10.1}, {"order": "spins opposed in all of the Mn2–Mn3 pairs at 3.70 Å, all of the Mn1–Mn4 pairs at 3.80 Å, none of the Mn1–Mn1 pairs at 3.83 Å, none of the Mn2–Mn2 pairs at 3.83 Å, none of the Mn3–Mn3 pairs at 3.83 Å and none of the Mn3–Mn4 pairs at 3.92 Å", "energy_meV_per_magnetic_atom": -9.8}, {"order": "parallel spins", "energy_meV_per_magnetic_atom": 0}, {"order": "spins opposed in all of the Mn2–Mn3 pairs at 3.70 Å, all of the Mn1–Mn4 pairs at 3.80 Å, all of the Mn1–Mn1 pairs at 3.83 Å, all of the Mn2–Mn2 pairs at 3.83 Å, all of the Mn3–Mn3 pairs at 3.83 Å and all of the Mn3–Mn4 pairs at 3.92 Å", "energy_meV_per_magnetic_atom": 57}]}, "structure": {"cell": {"a": 8.758, "b": 3.819, "c": 8.625, "beta": 88.79}, "sites": [["Sr", "1a", 0, 0, 0], ["Sr", "1a", 0.1576, 0, 0.6026], ["Sr", "1a", 0.3724, 0, 0.2242], ["Sr", "1a", 0.7592, 0, 0.4372], ["La", "1a", 0.5974, 0, 0.8372], ["Mn", "1b", 0.0682, 0.5, 0.3152], ["Mn", "1b", 0.2863, 0.5, 0.9112], ["Mn", "1b", 0.4648, 0.5, 0.5287], ["Mn", "1b", 0.6865, 0.5, 0.127], ["Mn", "1b", 0.881, 0.5, 0.7186], ["O", "1a", 0.0406, 0, 0.3022], ["O", "1a", 0.3072, 0, 0.8876], ["O", "1a", 0.4556, 0, 0.5564], ["O", "1a", 0.7086, 0, 0.1301], ["O", "1a", 0.8713, 0, 0.72], ["O", "1b", 0.1065, 0.5, 0.7978], ["O", "1b", 0.1674, 0.5, 0.1197], ["O", "1b", 0.275, 0.5, 0.4268], ["O", "1b", 0.4855, 0.5, 1.0034], ["O", "1b", 0.5919, 0.5, 0.3225], ["O", "1b", 0.6395, 0.5, 0.6559], ["O", "1b", 0.8004, 0.5, 0.9311], ["O", "1b", 0.9469, 0.5, 0.5057]], "relaxed_in": "r²SCAN+U (U = 1.7 eV on Mn)", "starting_structure": "a calculated one from the Materials Project"}, "ground_state": {"method": "r²SCAN+U", "program": "dft", "energy_above_hull_meV_per_atom": 2}, "notes_on_the_results": {"notes": ["By their coarse meshes of k-points, the list's energies can be several meV off.", "Spins are opposed in all of the Mn2–Mn3 pairs at 3.62 Å and in all of the Mn1–Mn4 pairs at 3.75 Å. The pairs that O bridges at over 140° are Mn–O–Mn at 3.82 Å (164 to 175°) and 3.88 Å (170°), all opposed; and Mn–O–Mn at 3.94 to 4.03 Å (159 to 180°), all parallel.", "This is the lowest state found from 46 collinear starts. The list's distances and energies, per Mn, are from rougher runs with fewer k-points, on the structure relaxed from parallel spins. With the two compared states relaxed and with the full k-points, this state lies 25 meV per Mn below parallel spins. The list leaves out further states, from −6.3 up. In the list, the state at 0 is a metal.", "The electrons with a U may settle in several states, and this is the lowest that a search found in this cell."]}}